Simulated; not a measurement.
{"formula": "Ag2Al2Te3Se", "space_group": "C2", "property": "point defect", "of": {"defect": "Se on Te's site", "site": ["Te", "4c", 0.25, 0.7346, 0.7307]}, "method": {"name": "DD-RSH-CAM supercell at one k-point, with the atoms held where r²SCAN+rVV10 left them after a search in PBEsol, and corrected for its size", "program": "VASP 6.6.1, with our DFT code for the band gap and the permittivities, and pydefect 0.10.1 for the correction", "known_error": "This sort of defect wasn't checked systematically, but donors' levels deeper than 0.1 eV were 0.4 eV from measured ones on average, and anion vacancies' 0.2 eV."}, "notes": ["Charges from +2 to −2 were calculated, in a supercell of 48 atoms whose images lie 11.6 Å apart. There, at one mean-value k-point, away from Γ, VASP relaxed 16 defect structures with PBEsol, and then, with r²SCAN+rVV10, the best at each charge that the defect held. A relaxation stops, often at its first step in the second functional, once it is predicted to gain under 4 meV more in the first or 8 meV in the second, and that gain is counted. One that runs out of steps may have up to 50 meV left. The size correction (after Kumagai and Oba) uses a static permittivity of 9.1 to 9.4 by axis. Of two sites it is on the one that is lowest at a charge of 0, by 0.03 eV in PBEsol. Its other charges were started only there, and on another site its levels may differ.", "An electron that might trap itself beside it wasn't sought. Only the nearest neighbours are listed, so longer bonds may be left out.", "The remaining notes are on the crystal's structure and ground state.", "r²SCAN+rVV10 puts Cu's and Ag's filled d levels too high, so such a compound's gap is typically 0.6 to 1.1 eV too narrow, and can close.", "With spin–orbit coupling a gap in r²SCAN+rVV10 is usually too narrow, so it needn't be nearer the real one than the gap without."], "values": {"host_band_gap_eV": 2.47, "stable_charges": [0], "transition_levels": []}, "structure": {"cell": {"a": 13.175, "b": 6.289, "c": 6.218, "beta": 117.11}, "sites": [["Ag", "4c", 0.1188, 0, 0.8582], ["Al", "4c", 0.1205, 0.4774, 0.3822], ["Te", "2a", 0, 0.7102, 0], ["Te", "4c", 0.25, 0.7346, 0.7307], ["Se", "2b", 0, 0.27, 0.5]], "relaxed_in": "r²SCAN+rVV10", "starting_structure": "a calculated one from the Open Quantum Materials Database"}, "ground_state": {"method": "r²SCAN+rVV10", "program": "our DFT code", "energy_above_hull_meV_per_atom": 15, "magnetic_order": "none"}, "notes_on_the_results": {"notes": ["VASP then ran DD-RSH-CAM on one of the defect's structures and on the perfect cell, with the atoms held. Those are the states that were stable in r²SCAN or might become so, and the hybrid hasn't tested any other charge. The valence-band top is the perfect cell's highest level, moved by r²SCAN's step from its k-point to the true top, and the gap of 2.5 eV is DD-RSH-CAM's by our DFT code. These values leave out spin–orbit coupling, which narrows the ground state's gap by 0.13 eV. DD-RSH-CAM's share of exact exchange falls from 100% at short range to 14% at long range, which is the inverse of the crystal's electronic permittivity, and is half way between at 0.4 Å.", "The defect is neutral at every Fermi level, with no level found in the gap. No positive state was found to be stable in the gap. No negative state was found to be stable in the gap.", "Counting from the valence-band top, the study from r²SCAN+rVV10's energies, in HSE06's gap of 2.1 eV, has no level in the gap.", "At a charge of 0, it has 2 Al at 2.43 Å and 2 Ag at 2.69 Å, where Te had 2 Al at 2.62 Å and 2 Ag at 2.77 Å."]}, "run_times": {"this_property": ["Our DFT code, r²SCAN DFPT permittivity and Born charges with their ground state (8 atoms, 72 k-points, 6×6×6 k-mesh for the density and further k-points of its own for the field's response): 59 s on 16 vCPUs (AMD EPYC).", "Our DFT code, RPA@r²SCAN dielectric matrix at one q-point with its ground state (8 atoms, 4 k-points, 957 empty bands, 150 eV screening cutoff): 23 s on 16 vCPUs (AMD EPYC).", "Our DFT code, DD-RSH-CAM single point (8 atoms, 50 k-points): 1.7 min on 16 vCPUs (AMD EPYC).", "Our DFT code, DD-RSH-CAM's screened stand-in single point with band energies (8 atoms, 50 k-points, bands at 3 k-points): 2.2 min on 16 vCPUs (AMD EPYC).", "Our DFT code, r²SCAN single point, 2 runs (8 atoms): 12 s (48 k-points) and 15 s (180 k-points) on 4 vCPUs (AMD EPYC).", "Our DFT code, r²SCAN single point with band energies, 3 runs (8 atoms): from 7 s (48 k-points, bands at 5 k-points) to 23 s (75 k-points, bands at 4 k-points) on 4 vCPUs, summing to 46 s.", "Our DFT code, HSE06 single point with band energies (8 atoms, 50 k-points, bands at 3 k-points): 1.7 min on 16 vCPUs (AMD EPYC).", "Our DFT code, r²SCAN DFPT Γ-point phonons, permittivity and Born charges with their ground state (8 atoms, 72 k-points, 6×6×6 k-mesh for the density and further k-points of its own for the field's response): 6 s on one H100 GPU.", "pydefect, finite-size charge corrections, 12 runs: 2 to 3 s each on 4 vCPUs (AMD EPYC), summing to 25 s.", "Its runs, timed or not, include those on the perfect crystal, and the semilocal search for the defect's structures."]}}